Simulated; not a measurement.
{"capacitor": "A film of wurtzite Al₀.₇₅Y₀.₂₅N (0001), 8 cation planes thick, at the polar bulk's lattice, between Zr-ended ZrN(111) electrodes", "model": "It's a periodic stack at 0 K, which starts as one domain with abrupt, coherent interfaces, though the search may move their outermost anions. One slab of the electrode joins the film's top to the next image's bottom, which shorts the capacitor. The cell's area is 37.3 Å², each plane has 4 of the film's cations, and the electrodes are strained onto it. The alloy is one ordered arrangement, with the same composition in every layer, and its rarer cations in zigzag chains of neighbours across the film, so its gap can differ from a random alloy's. Unless a change is named, the film starts stoichiometric, in whole bilayers. Polarisation is counted from the flat, layered form's, so it points to the metal-polar face.", "method": "Plane-wave PAW DFT in VASP 6.6.1 at 520 eV, with 4 irreducible k-points, Gaussian smearing of 0.15 eV and no spin. For each face the learned potential PET-MAD proposed structures, from a basin-hopping search of the registry and the outermost atoms' places, at one orientation of the electrode. Where it found several low ones, they were ranked by three DFT steps each, in a film of 6 cation planes whose middle was held as in the bulk. The whole stack's atoms and its third cell vector were then relaxed in r²SCAN+rVV10, with PET-MAD proposing the steps. Every other method is a single point on that structure. A barrier is the distance from the Fermi level to the film's band edge, extrapolated to its outermost cations along the straight line of the electrostatic potential at its middle's atoms, whose slope is the field. In a polar (001) fluorite that line is fitted with a tail from each face, which falls to 31% a plane, so its field is the one that the middle would have without the faces' distortions. r²SCAN+rVV10's edges are those of a crystal that repeats the film's middle, on a Γ-centred mesh and without spin–orbit coupling. Each other method's edges are those, moved by its difference from r²SCAN+rVV10 in the bulk. r²SCAN+rVV10, PBEsol, LDA and RPBE, whose gaps are too small, are each self-consistent in the whole stack. The values with HSE06's edges keep r²SCAN+rVV10's potential and Fermi level in the stack. The polarisation is the Berry phase of the crystal that repeats the middle, and the displacement field adds the electrons' response to the film's field, by PBEsol's optical permittivity. A layer's offset is null where it lacks a fifth or more of the bulk's anions. A contact is a pair within 1.2 times the sum of its covalent radii, and isn't a bond where anions lie between two metals.", "known_errors": "These ideal interfaces miss our marks against measured ones, which are rough, oxidised and full of defects. Our 52 barriers with HSE06's edges are a mean of 0.6 eV (28%) off, counting three that we couldn't calculate as wholly wrong, and their changes between electrodes 0.47 eV (94%), with 71% of signs right. In GaN the Fermi level always came out too near the valence band, by up to 1.2 eV. In our own tests, HSE06 in the whole stack differed from its edges alone by a mean of 0.15 eV, and by up to 0.7 (25%). An electrode twice as thick moved two stacks' barriers by up to 0.07 eV (3%), and Quantum ESPRESSO matched VASP's PBEsol barriers to a mean of 0.01 eV (under 1%). The barriers' changes on switching also miss our mark. Eight are a mean of 0.7 eV (130%) from measured ones, which is worse than guessing no change. SrRuO₃'s screening length on BaTiO₃ is 2.1 and 3.4 times two measured ones. An electrode twice as thick moved two stacks' changes by 0.05 eV (14 and 10%). Faces of nearly the same energy can have very different barriers, and the search can miss a lower one. Between HfO₂, Hf₀.₅Zr₀.₅O₂ and ZrO₂ on one electrode, beyond the usual shift between those films, 30% of the barriers differed by over 0.25 eV (14% of their mean), and the worst by 2.5 eV, which can reverse the change on switching. So such a difference may come from the face that was found, and not from the film or electrode.", "numerical_checks": "The relaxation took 5 DFT points, and left a largest force of 0.028 eV/Å. A single point with spin ended with no moment over 0.05 µB. A finer k-mesh moves PBEsol's barriers by up to 0.010 eV (0.4% of its gap), and the voltage across the film from 1.543 to 1.555 V (by 1%).", "doubts": ["Some of these results are doubtful; see the notes after them."], "the_film's_bulk": {"lattice": "stress-free", "atoms_in_its_cell": 16, "that_cell's_r²SCAN+rVV10_edges_A": [6.498, 6.688, 5.12], "angles_deg": [90.0, 90.0, 121.0], "gaps_eV": {"r²SCAN+rVV10": 3.31, "PBEsol": 2.75, "LDA": 2.81, "RPBE": 2.88, "TASK": 4.33, "HSE06": 4.06}, "the_polar_phase's_r²SCAN+rVV10_polarisation_across_the_film_uC_per_cm2": 114.9, "its_PBEsol_optical_permittivity": 5.39}, "the_electrodes": {"crystal": "rock-salt ZrN", "face": "Zr-ended ZrN(111)", "r²SCAN+rVV10_bulk_a_b_c_A": [4.577, 4.577, 4.577], "principal_strains_to_fit_the_film_percent": [3.3, -0.6], "atomic_planes": 7, "atoms_in_its_first_plane": {"Zr": 4}}, "on_switching": {"about": "The downward state is the upward one inverted. Each polarity has its own lowest interfaces, so these include any change in their bonding or registry, which a real electrode may not follow. The effective screening length is ε₀ times the barrier's change over the displacement field's, and is negative where that bonding outweighs the imperfect screening.", "either_electrode": {"electron_barrier_with_the_polarisation_pointing_away_less_towards_it_eV": {"r²SCAN+rVV10": -1.78, "PBEsol": -1.54, "LDA": -1.56, "RPBE": -1.6, "the_methods_agree_in_sign": "yes", "PBEsol_on_a_finer_k-mesh": -1.56}, "r²SCAN+rVV10_effective_screening_length_A": -0.063}}, "polarised_upwards": {"outcome": "It stays polar, with 105% of the bulk's polarisation across its middle.", "between_the_outermost_cation_planes_A": 18.05, "barriers_at_the_bottom_and_top_eV": {"HSE06's edges on r²SCAN+rVV10's line-up": {"for_electrons": [-0.39, 1.39], "for_holes": [4.41, 2.63]}, "r²SCAN+rVV10": {"for_electrons": [-0.48, 1.3], "for_holes": [3.76, 1.97]}, "PBEsol": {"for_electrons": [-0.55, 0.99], "for_holes": [3.27, 1.72]}, "LDA": {"for_electrons": [-0.51, 1.04], "for_holes": [3.28, 1.73]}, "RPBE": {"for_electrons": [-0.52, 1.08], "for_holes": [3.36, 1.76]}, "PBEsol_on_a_finer_k-mesh": {"for_electrons": [-0.56, 1.0], "for_holes": [3.27, 1.71]}}, "upward_field_in_the_film_MV_per_cm": {"r²SCAN+rVV10": 9.9, "PBEsol": 8.5, "LDA": 8.6, "RPBE": 8.9}, "r²SCAN+rVV10_in_the_middle": {"upward_polarisation_of_its_structure_at_no_field_uC_per_cm2": 120.7, "upward_displacement_field_uC_per_cm2": 125.4, "strain_across_the_film_percent": 0.4}, "r²SCAN+rVV10_cation_planes_from_the_bottom": {"height_A": [0.0, 2.6, 5.17, 7.74, 10.31, 12.88, 15.49, 18.05], "cations'_offset_above_their_layer's_anions_A": [0.73, 0.62, 0.6, 0.6, 0.6, 0.61, 0.62, 0.6], "that_offset_in_the_bulk_A": [0.57, 0.57, 0.57, 0.57, 0.57, 0.57, 0.57, 0.57], "states_at_the_Fermi_level_per_eV_and_cation": [0.11, 0.013, 0.002, 0.00022, 0.00014, 0.0011, 0.0074, 0.058], "cations'_mean_Bader_charge_e": [2.21, 2.27, 2.28, 2.28, 2.28, 2.28, 2.28, 1.49]}, "r²SCAN+rVV10_interfaces": {"bottom": {"outermost_cations_to_the_electrode's_first_plane_A": 2.38, "that_plane's_buckling_A": 0.02, "outermost_non-metals'_heights_beyond_those_cations_A": {"N": [0.64, 0.69, 0.79, 0.79]}, "contacts_from_the_film_to_the_electrode": [{"pair": "N–Zr", "per_nm2": 32.2, "shortest_and_mean_A": [2.36, 2.52]}, {"pair": "Al–Zr", "per_nm2": 24.2, "shortest_and_mean_A": [2.97, 2.99]}, {"pair": "Y–Zr", "per_nm2": 8.1, "shortest_and_mean_A": [3.14, 3.19]}], "Bader_charge_of_the_electrode's_nearer_half_e_per_nm2": 7.13, "outermost_non-metals'_mean_Bader_charges_e": {"N": -2.27}, "search": "PET-MAD relaxed 192 structures, and DFT tried 2. In J/m² over the chosen one they had 0.00, 0.38 in r²SCAN+rVV10, roughly, and 0.00, 0.20 on PET-MAD."}, "top": {"outermost_cations_to_the_electrode's_first_plane_A": 2.53, "that_plane's_buckling_A": 0.22, "outermost_non-metals'_heights_beyond_those_cations_A": {"N": [-0.81, -0.81, -0.69, -0.08]}, "contacts_from_the_film_to_the_electrode": [{"pair": "N–Zr", "per_nm2": 2.7, "shortest_and_mean_A": [2.48, 2.48]}, {"pair": "Al–Zr", "per_nm2": 24.2, "shortest_and_mean_A": [2.98, 3.11]}, {"pair": "Y–Zr", "per_nm2": 8.1, "shortest_and_mean_A": [3.33, 3.35]}], "Bader_charge_of_the_electrode's_nearer_half_e_per_nm2": 2.37, "outermost_non-metals'_mean_Bader_charges_e": {"N": -2.29}, "search": "PET-MAD relaxed 192 structures, and DFT tried 4. In J/m² over the chosen one they had 0.12, 0.03, 0.00, 0.29 in r²SCAN+rVV10, roughly, and -0.05, -0.03, 0.00, 0.09 on PET-MAD."}}, "r²SCAN+rVV10_structure": {"formula": "Y8N44Al24Zr16", "cell_A": [[6.498, 0.0, 0.0], [-3.441, 5.734, 0.0], [-3.041, -1.8, 30.803]], "only_these_atoms_are_printed": "those from 0.7 Å inside the outermost cations' planes to 3.7 Å outside", "atoms_x_y_z_A": "N -0.17 3.79 -3.69; N 1.53 0.92 -3.68; Zr 1.41 4.75 -2.40; Zr -0.12 1.89 -2.38; Zr -1.83 4.75 -2.38; Zr 3.14 1.89 -2.37; N 4.70 1.07 -0.79; N 3.15 3.64 -0.79; N -0.15 3.81 -0.69; N 1.69 1.02 -0.64; Al 3.25 0.00 -0.08; Al 1.53 2.87 -0.08; Al 4.76 2.86 -0.03; Y 2.94 5.67 0.18; N -1.62 2.93 17.36; Y 1.85 1.11 17.86; N 3.04 5.73 17.97; Al 0.04 3.92 17.99; Al 4.91 1.05 18.17; Al 3.24 3.84 18.17; Zr 0.06 0.04 20.45; Zr -1.65 2.92 20.54; Zr 3.34 0.04 20.67; Zr 1.60 2.94 20.67"}}, "notes_on_the_results": {"doubts": ["In this stack, in r²SCAN+rVV10 a band edge at a face is past the Fermi level, so carriers have spilled into the film. "]}, "run_times": ["r²SCAN+rVV10 relaxation of the film's bulk crystal in VASP (16 atoms): 2,706 s on 32 vCPUs (AMD EPYC).", "r²SCAN+rVV10, PBEsol, LDA, RPBE, TASK band edges of the film's bulk crystal in VASP (16 atoms): 97 s on 32 vCPUs (AMD EPYC).", "HSE06 band edges of the film's bulk crystal in VASP (16 atoms): 1,604 s on 32 vCPUs (AMD EPYC).", "r²SCAN+rVV10 Berry phases and PBEsol optical permittivity of the film's bulk crystal in VASP (16 atoms): 732 s on 32 vCPUs (AMD EPYC).", "r²SCAN+rVV10 relaxation of an electrode's bulk crystal in VASP (8 atoms): 993 s on 16 vCPUs (AMD EPYC).", "search for an interface's structure with the learned potential PET-MAD, 2 runs (60 atoms): 174 to 260 s each on 32 vCPUs (AMD EPYC, Intel Xeon).", "first relaxation of a capacitor with the learned potential PET-MAD, 6 runs (76 to 92 atoms): 12 to 22 s each on 8 vCPUs (AMD EPYC).", "r²SCAN+rVV10 relaxation of a capacitor in VASP, with steps from PET-MAD, 6 runs (76 to 92 atoms): 577 to 1,576 s each on 32 vCPUs (AMD EPYC, Intel Xeon).", "r²SCAN+rVV10 single point of a capacitor in VASP, with Bader charges by critic2 (92 atoms): 288 s on 32 vCPUs (AMD EPYC).", "PBEsol, LDA, RPBE single points of a capacitor in VASP (92 atoms): 368 s on 32 vCPUs (AMD EPYC).", "PBEsol single point of a capacitor in VASP (92 atoms): 335 s on 32 vCPUs (AMD EPYC).", "r²SCAN+rVV10 single point of a capacitor with spin in VASP (92 atoms): 1,007 s on 32 vCPUs (AMD EPYC).", "single points of a capacitor in VASP, with no result: 891 s on 32 vCPUs (AMD EPYC).", "r²SCAN+rVV10 band edges and Berry phase of a crystal that repeats the film's middle in VASP (16 atoms): 169 s on 32 vCPUs (AMD EPYC)."]}